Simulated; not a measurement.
{"step": "SiFI* → SiF* + I*", "face": "CsCl-type RuSi(110)", "about": "Part of a network of reactions for the thermal atomic layer deposition of RuSi on itself. The slab was cut from the crystal at rev-vdW-DF2's lattice (a = 2.931 Å), and is 6.3 Å thick, with its lowest 50% of atoms held and Ru and Si outermost. In rev-vdW-DF2 it had the lowest surface energy of 8 endings of 5 low-index faces that aren't polar, each in its smallest cell, at chemical potentials midway between those of the film's equilibria with its two neighbouring solids. In rev-vdW-DF2's tests of this slab with Cl, CO and an adatom, a finer k-mesh than the energies' moved an energy of adsorption by up to 0.03 eV (1.5%), a wider cell (where the site was the same) by 0.02 eV (1.1%), and more held layers by 0.04 eV (2.2%), where the percentages are of those energies' mean size. The film is taken to be this form of the crystal, though it may grow in another, or be amorphous.", "method": "Plane-wave PAW DFT in our DFT code. rev-vdW-DF2 made the structures and vibrations, from starts that learned potentials proposed, and r²SCAN+rVV10, optB88-vdW and RPBE are single points on those structures. optB88-vdW is close kin to rev-vdW-DF2, so their agreement shows little, and RPBE has no dispersion, so it binds large fragments too weakly. A star marks what is adsorbed. Each fragment is alone in its cell on a clean face, where a film that grows is crowded and rough. Energies are electronic, with no zero-point energy unless they say so. The slab is Ru32Si32, with its lowest 32 atoms held, in a cell of 0.97 nm² by 22.5 Å, with a dipole correction. Its k-mesh is 2×2 shifted for structures and 3×3 for energies, which are extrapolated from a Gaussian smearing of 0.2 eV. Each energy had a search for lower electronic states. rev-vdW-DF2's also tested for a magnet, and the other methods have spin only where it found one. Wavenumbers are with the slab held still, so by the reduced mass the stretch of a bond to one of its atoms is too low, by up to about half where that atom is much the lighter. Reactants and products are each at their lowest found, and apart, from runs that aren't among those timed here. Atoms count as bonded within 1.22 times the sum of their covalent radii plus 0.1 Å, and hollows of different stacking aren't told apart.", "search": "The learned potential PET-MAD began 18 scans and 40 guesses with the bonds half made, and refined the lowest, which it also tried at 24 other places. Another learned potential climbed from 32 copies of the lowest tops. DFT tried 3 of the lowest paths, and a lower one may exist. Moves between sites and conformers are taken to be faster than the step. One calculator jumped between all these structures, which is the likely cause of any warning on its trajectory's energy.", "known_errors": ["Against 15 barriers of small molecules on Ru, Rh, Ir and NiAl, derived from measurements (three are those of functionals that match molecular beams, one of them RPBE), the mean absolute error was 0.41 eV (46% of the mean size) in rev-vdW-DF2, 0.50 (55%) in r²SCAN+rVV10, 0.35 (39%) in optB88-vdW and 0.16 (18%) in RPBE. On average rev-vdW-DF2 put the 7 from the gas 0.56 eV (77%) too low, the 5 splittings on the surface 0.29 eV (31%) too low and the 3 recombinations 0.28 eV (22%) too high. In rev-vdW-DF2, 29 differences between them of over 0.2 eV (0.87 on average) were 58% off, and 86% had the right sign. So rev-vdW-DF2 missed our pass mark (0.2 eV and 25%, with differences under 50% off and 85% right in sign). RPBE met it. Trends between faces are barely tested. No measured case had a halogen, a precursor or a large ligand, or was on Mo or a silicide.", "A random 162 steps were searched again on PET-MAD alone, about three times as hard and from another seed. In rev-vdW-DF2 its top was over 0.1 eV lower (about 14% of a typical barrier) in 24, and that much higher in 11. Only 10 of the lower ones were converged saddles that lead to the products, and those were at most 0.5 eV lower.", "As a test of the program alone, VASP made r²SCAN+rVV10 single points on the same structures for 1099 steps of smaller fragments without spin. Its barriers differed from our DFT code's by a mean 0.004 eV (0.6% of their mean size), and by at most 0.03."], "outcome": "The top is a saddle that was converged on DFT's forces, with a negative curvature along its mode. DFT relaxations from its two sides gave the structures before and after it. Those could stop at 0.05 eV/Å, so either may be a shelf and no true minimum.", "top_above_the_reactants_eV": {"rev-vdW-DF2": 0.06, "r²SCAN+rVV10": 0.06, "optB88-vdW": 0.09, "RPBE": 0.14, "range": "0.08 eV, of values near zero (0.03 eV without RPBE)"}, "reaction_energy_eV": {"rev-vdW-DF2": -0.37, "r²SCAN+rVV10": -0.39, "optB88-vdW": -0.26, "RPBE": -0.18, "range": "0.21 eV, 70% of their mean size (0.13 eV without RPBE)", "signs": "agree"}, "rates": {"about": "By transition-state theory, at kT/h over the highest in free energy of the top and the two sides, with no tunnelling, diffusion or count of equivalent paths. Where two fragments meet, a constant is per site, and is to be multiplied by both coverages. The adsorbate's atoms vibrate harmonically on a rigid slab, with imaginary modes and those under 50 cm⁻¹ raised to that, which understates the entropy of what is loosely bound.", "°C": [200, 300, 400], "forward": {"rev-vdW-DF2_zero_point_change_to_the_top_eV": -0.01, "rev-vdW-DF2_prefactor_over_the_top_at_300_°C_per_s": "1.6e+12", "log10_rate_constant_per_s": {"rev-vdW-DF2": [11.6, 11.7, 11.8], "r²SCAN+rVV10": [11.7, 11.8, 11.8], "optB88-vdW": [11.3, 11.5, 11.6], "RPBE": [10.8, 11.1, 11.3], "range": [0.9, 0.7, 0.5], "range_without_RPBE": [0.4, 0.3, 0.2]}}, "backward": {"rev-vdW-DF2_zero_point_change_to_the_top_eV": 0.0, "rev-vdW-DF2_prefactor_over_the_top_at_300_°C_per_s": "7.8e+11", "log10_rate_constant_per_s": {"rev-vdW-DF2": [7.3, 8.1, 8.7], "r²SCAN+rVV10": [7.1, 8.0, 8.5], "optB88-vdW": [8.2, 8.8, 9.3], "RPBE": [8.5, 9.1, 9.5], "range": [1.4, 1.1, 1.0], "range_without_RPBE": [1.1, 0.8, 0.8]}}}, "in_rev-vdW-DF2": {"apart": {"SiFI*": "Si to 2 Ru and 2 Si", "SiF*": "Si to 2 Ru and 2 Si", "I*": "I to 2 Ru"}, "along_the_path": {"before": {"eV_against_the_top_on_the_structures_mesh": -0.05, "parting_Si2–I3_Å": 2.51, "bonded": "Si to 2 Ru and 2 Si"}, "top": {"eV_against_the_top_on_the_structures_mesh": 0.0, "parting_Si2–I3_Å": 2.65, "bonded": "Si to 2 Ru and 1 Si"}, "after": {"eV_against_the_top_on_the_structures_mesh": -0.42, "parting_Si2–I3_Å": 3.87, "bonded": "Si to 2 Ru and 2 Si; I to 2 Ru and 1 Si"}}, "at_the_top": {"bonds_to_the_slab_Å": {"Si2–Ru(s)": [2.39, 2.39], "Si2–Si(s)": [2.72]}, "own_bonds_Å": {"F1–Si2": 1.61, "Si2–I3": 2.65}, "bader_charge_e": 0.15, "bader_charges_e": {"F1": -0.86, "Si2": 1.36, "I3": -0.36}, "work_function_eV": {"clean": 5.14, "with_it": 5.39}, "d_band_centre_of_the_bonded_atoms_when_clean_eV": -1.33, "largest_move_of_a_slab_atom_Å": 0.19, "wavenumbers_cm-1": "25i 21 80 99 159 201 216 305 831", "structure_Å": "F1 0.00 0.00 3.17; Si2 0.72 -0.51 1.82; I3 2.66 -1.92 2.96; Si(s) 2.23 -1.57 -0.17; Ru(s) -0.35 -1.53 -0.06; Ru(s) 1.33 0.83 -0.06"}}, "run_times": ["a search for a fragment's poses with the learned potential PET-MAD (67 atoms): 384 s on 16 vCPUs (Intel Xeon).", "a search for a step's saddles with the learned potential PET-MAD (67 atoms): 625 s on 16 vCPUs (Intel Xeon).", "rev-vdW-DF2 search for a saddle and its ends in our DFT code, with the learned potential PET-MAD choosing the steps, 2 runs (67 atoms): 254 to 285 s each on 16 vCPUs (AMD EPYC, Intel Xeon).", "rev-vdW-DF2 relaxation of a slab in our DFT code (64 atoms): 22 s on 16 vCPUs (AMD EPYC).", "rev-vdW-DF2 single point on a slab in our DFT code, with a search for lower electronic states, 3 runs (64 to 67 atoms): 13 to 467 s each on 16 vCPUs (AMD EPYC, Intel Xeon).", "r²SCAN+rVV10 single point on a slab in our DFT code, with a search for lower electronic states, 2 runs (64 to 67 atoms): 57 to 172 s each on 16 vCPUs (AMD EPYC).", "optB88-vdW single point on a slab in our DFT code, with a search for lower electronic states, 2 runs (64 to 67 atoms): 25 to 56 s each on 16 vCPUs (AMD EPYC, Intel Xeon).", "RPBE single point on a slab in our DFT code, with a search for lower electronic states, 2 runs (64 to 67 atoms): 15 to 27 s each on 16 vCPUs (AMD EPYC).", "searches for saddles and their ends with a learned potential, and not DFT (67 atoms): 8 s on one shared H100.", "rev-vdW-DF2 force constants of an adsorbate by finite differences in our DFT code (67 atoms): 117 s on 16 vCPUs (AMD EPYC)."]}